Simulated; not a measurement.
{"material": "amorphous Zr₆₇Al₃₃ oxide", "nominal_atomic_percent": {"Al": 11.64, "O": 64.73, "Zr": 23.63}, "how_its_cells_were_made": "The learned potential PET-MAD-S 1.6 cooled 6 melts of about 102 atoms (starting temperature 3600 to 3900 K) at 79 to 87 K/ps, with its pressure corrected to DFT's, to 45% of their starting temperature, and then to 300 K in a few ps. VASP, in r²SCAN+rVV10 without spin, then relaxed each glass's atoms and volume at 0 K. Springs kept the hot anions from pairing. So fast a quench leaves more disorder than a real glass has, and the composition may really crystallise or unmix.", "cell": "Number 6 of 6. One cell's values scatter about the glass's.", "atoms_in_the_cell": {"Al": 12, "O": 66, "Zr": 24}, "structure": {"method": "A learned potential's quench, last relaxed in r²SCAN+rVV10 by our DFT code.", "cubic_cell_side_angstrom": 10.65, "positions_angstrom": {"Al": [[6.91, 5.07, 6.93], [0.62, 10.11, 3.52], [5.68, 9.12, 3.69], [2.73, 1.34, 7.73], [1.45, 9.83, 8.49], [10.47, 3.24, 2.64], [6.85, 8.75, 0.64], [8.87, 3.29, 6.65], [4.61, 6.14, 10.59], [7.13, 6.57, 4.35], [9.47, 8.48, 9.6], [4.54, 6.97, 7.15]], "O": [[2.57, 8.4, 8.98], [10.07, 1.65, 2.18], [9.54, 9.9, 2.98], [8.91, 2.09, 7.93], [0.82, 3.18, 4.12], [8.59, 9.66, 8.57], [5.17, 1.87, 5.43], [2.59, 6.48, 0.15], [3.59, 4.26, 10.56], [10.46, 10.63, 5.14], [10.63, 3.58, 6.51], [2.4, 5.51, 3.62], [5.5, 0.51, 8.32], [0.64, 6.36, 6.95], [9.16, 3.67, 10.24], [4.09, 6.24, 8.71], [5.21, 5.59, 6.24], [6.44, 5.04, 3.76], [2.57, 2.28, 6.04], [1.93, 0.55, 4.23], [6.06, 4.96, 10.48], [4.34, 5.81, 1.86], [8.33, 7.17, 3.3], [3.45, 9.54, 0.59], [8.66, 5.89, 0.62], [0.7, 4.5, 9.13], [5.88, 3.85, 7.89], [6.86, 2.31, 10.34], [6.76, 9.48, 5.03], [8.8, 4.0, 2.74], [4.49, 1.51, 0.11], [0.2, 7.13, 9.59], [4.33, 0.83, 2.53], [9.16, 1.02, 10.2], [3.38, 7.46, 5.93], [1.1, 9.08, 6.91], [7.44, 6.64, 6.12], [3.63, 2.7, 8.28], [8.63, 8.86, 0.49], [0.94, 1.09, 7.77], [8.45, 7.26, 8.66], [10.52, 6.07, 4.45], [1.04, 1.69, 0.02], [0.33, 9.59, 9.92], [0.46, 7.58, 1.71], [6.31, 9.53, 2.14], [8.49, 4.75, 7.77], [4.04, 3.83, 4.47], [3.43, 10.55, 6.89], [7.22, 1.06, 3.38], [4.36, 9.9, 4.56], [8.99, 8.75, 5.8], [9.0, 2.06, 5.12], [2.65, 2.72, 2.14], [6.4, 10.26, 10.43], [7.41, 3.83, 5.78], [2.77, 0.27, 9.25], [0.47, 4.63, 1.75], [1.27, 10.18, 1.79], [5.48, 8.49, 7.57], [5.59, 7.42, 3.96], [2.66, 4.92, 6.87], [7.46, 0.23, 6.75], [6.32, 2.99, 2.07], [1.23, 8.58, 4.24], [5.51, 7.79, 10.55]], "Zr": [[7.57, 4.06, 0.79], [7.6, 8.48, 7.18], [2.71, 0.93, 0.83], [2.7, 9.25, 5.5], [9.99, 0.02, 1.06], [7.59, 0.79, 8.83], [8.48, 0.0, 4.66], [9.49, 5.54, 9.34], [10.49, 2.44, 9.3], [1.96, 6.06, 8.61], [1.22, 4.87, 5.37], [9.79, 6.3, 2.34], [6.03, 0.99, 1.49], [1.75, 8.31, 0.39], [0.54, 1.74, 5.65], [3.42, 1.94, 3.95], [7.35, 3.09, 3.9], [10.64, 7.77, 5.67], [4.28, 3.66, 6.56], [4.52, 9.6, 9.44], [4.43, 5.76, 3.85], [2.51, 4.75, 1.58], [5.05, 3.2, 9.68], [5.48, 0.1, 6.25]]}}, "density": {"method": "The volume that VASP's r²SCAN+rVV10 gave after the learned potential's quench.", "known_error": "It was 4% from the measured density (root mean square) in 45 oxide glasses and dense films.", "g_per_cm3": 4.91}, "thermal_conductivity": {"method": "Calculated by the harmonic theory of Allen and Feldman, in r²SCAN+rVV10 without spin, by our plane-wave PAW DFT code. That relaxed the cell's atoms again at its volume, to 0.003 eV/Å, and found its force constants by perturbation theory, at 500 eV and Γ. They were interpolated to 4×4×4 wavevectors, with the long-ranged forces of the Born charges. A mode's diffusivity sums its couplings to the others by the heat flux, and we gave that sum's delta function a Gaussian's standard deviation of 1.2 meV, which is four spacings of the lower half of the modes. The modes have Bose–Einstein statistics, and the structure is frozen at every temperature. Anharmonicity, the long free paths of sound waves, any electrons' heat and a film's interfaces are left out.", "known_error": "It usually reads low, and it failed its check on films. For about 55 bulk oxide glasses at room temperature, it gave a median 0.8 of the measured value, and 0.65 to 1.1 for eight in ten. About a quarter of those were measured as diffusivities, which we multiplied by our own heat capacities. For 19 oxide and nitride films the median was 0.8 too, but that range was 0.5 to 1.6, and it predicted the changes between one laboratory's films no better than assuming none. In–Zn and In–Ga–Zn oxides read 0.45 to 0.75, and no oxide of Hf or Zr could be checked. Other temperatures are nearly unchecked, and the cold values can be much lower still, as Si₃N₄'s was at 100 K.", "at_300_k_w_per_m_k": 1.08, "along_x_y_and_z_at_300_k_w_per_m_k": [1.1, 1.07, 1.05], "by_temperature_w_per_m_k": {"100 K": 0.476, "150 K": 0.703, "200 K": 0.87, "250 K": 0.99, "300 K": 1.08, "400 K": 1.18, "500 K": 1.24, "600 K": 1.28}}, "dielectric_response": {"method": "Perturbation theory in r²SCAN+rVV10 by our DFT code, on a shifted 2×2×2 mesh, with the ions' part from the harmonic modes at Γ. One soft mode can dominate that part in a cell.", "known_error": "These weren't themselves checked against measurements. In 356 oxide cells both constants were a median 2% above those of a method in VASP, whose static constant erred by about 25% against measured oxides. That one was 1.6 to 1.8 times too high for five of nine films with much La or Zr, and only 0.4 to 0.6 of the four highest measured constants, those of Nb₂O₅, SrTa₂O₆, LaLuO₃ and a bismuth borate.", "electronic_dielectric_constant": 4.21, "static_dielectric_constant": 18.5, "mean_born_charges_e": {"Al": 3.03, "O": -2.36, "Zr": 4.97}}, "run_times": ["r²SCAN+rVV10 relaxation, perturbation theory with a field and Allen–Feldman sums in our DFT code (102 atoms): 542 s on 16 vCPUs (AMD EPYC)."]}